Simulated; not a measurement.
{"material": "amorphous Zn₄₅In₃₉W₁₆ oxide", "family": "amorphous oxide semiconductors", "design": {"base": "Zn", "second": "In", "second_percent": 39, "third": "W", "third_percent": 16, "fourth": null, "fourth_percent": 0}, "nominal_atomic_percent": {"In": 15.51, "O": 60.24, "W": 6.36, "Zn": 17.89}, "method": "One cell of this glass, which learned potentials quenched from the melt and DFT then relaxed. One cell's values scatter about the glass's. Springs kept the hot anions from pairing. So fast a quench leaves more disorder than a real glass has, and the composition may really crystallise or unmix. VASP then calculated the cells in r²SCAN+rVV10 at one k-point, without spin. A cell counts as relaxed if no force is over 0.15 eV/Å. A learned potential proposes how the ions follow a strain or a field, and directions in which it slides are pinned. That can leave one cell's modulus a fifth too high. The moduli are Voigt's averages, an upper bound. Neighbours are counted within 1.32 times the cation's usual distance to its three nearest anions, and their means are over the cations. The mean bond length averages each kind of bond's median. The formation energy is from the elements' crystals and molecules, whose runs had their own cutoff and k-meshes, with no correction. The electrons' responses are plain r²SCAN's. ε∞ is from our DFT code, by perturbation theory on a 3×3×3 mesh, with the cells as VASP had relaxed them. The ions' part of κ is VASP's, with Born charges from a finite field at one k-point. The spectrum is VASP's, of independent electrons on a 3×3×3 mesh, with the empty bands raised by HSE06's shift. Tauc's line is fitted where α is 30,000 to 200,000 per cm, and no gap is given where it ends well below the cells' lowest transitions. The index is at 633 nm, from our DFT code's ε∞, with that spectrum's dispersion.", "check_against_measurements": {"summary": "Against measurements on dense films and bulk glasses of oxides and oxynitrides, this method's mean error, and its root-mean-square error in a change, were: density 1% low and 5% (45 cases); Young's modulus 18% low and 21% (29 cases); index 1% high and 3% (34 cases); dielectric constant κ 3% low and 37% (76 cases); Tauc gap 13% low and 23% (31 cases, and 1 with no value). Over amorphous materials of all sorts, they were 1% high and 2% for 50 bond lengths, and 1% high and 13% for 53 coordination numbers. No formation energy or thermal conductivity was compared. Those cases had ε∞ from VASP's finite field at one k-point, so the index and κ with our DFT code's ε∞ haven't been compared with measurements.", "properties": {"density": {"bar": "met", "least_change_taken_as_resolved": "12%"}, "Young's modulus": {"bar": "missed, with an error in a change of 21% (23% among films), against a bar of 11% and 64% for predicting no change", "least_change_taken_as_resolved": "26%"}, "refractive index": {"bar": "missed, with an error in a change of 4.1% among films, against a bar of 3.5% and 19% for predicting no change", "least_change_taken_as_resolved": "7%"}, "dielectric constant κ": {"bar": "missed, with an error in a change of 37% (45% among films), against a bar of 15% and 90% for predicting no change", "least_change_taken_as_resolved": "57%"}, "mean bond length": {"bar": "missed, with an error in a change of 2.7% among films, against a bar of 2% and 22% for predicting no change", "least_change_taken_as_resolved": "4%"}, "mean coordination number": {"bar": "missed, with an error in a change of 13% (15% among films), against a bar of 10% and 69% for predicting no change", "least_change_taken_as_resolved": "17%"}}}, "atoms_in_the_cell": {"In": 16, "O": 60, "W": 6, "Zn": 18}, "density_g_per_cm3": 6.467, "youngs_modulus_gpa": 80.534, "mean_coordination": 4.9, "mean_bond_length_angstrom": 2.038, "formation_energy_ev_per_atom": -1.809, "static_dielectric_constant": 15.62, "refractive_index": 2.092, "bulk_modulus_gpa": 77.936, "shear_modulus_gpa": 30.327, "electronic_dielectric_constant": 4.166, "hse06_gap_between_levels_at_gamma_ev": 3.016, "failures": [], "structure_from_the_learned_potential": {"cubic_cell_side_angstrom": 10.967, "positions_angstrom": {"In": [[9.838, 3.216, 9.433], [9.067, 10.368, 3.376], [3.711, 1.487, 4.807], [0.97, 4.15, 4.187], [4.294, 3.717, 1.543], [9.238, 9.602, 6.647], [8.364, 4.647, 4.172], [10.799, 5.512, 6.729], [0.806, 10.849, 8.683], [3.785, 10.308, 7.34], [5.039, 4.479, 4.639], [0.784, 8.782, 0.597], [0.281, 7.595, 3.675], [10.259, 1.89, 5.892], [5.188, 6.639, 7.405], [2.902, 4.327, 7.156]], "O": [[7.025, 0.235, 3.338], [10.01, 3.37, 4.502], [5.041, 9.804, 8.97], [1.826, 8.691, 4.806], [10.846, 0.101, 6.806], [7.749, 3.545, 2.571], [5.029, 10.886, 5.585], [2.696, 8.956, 10.469], [0.909, 5.216, 2.409], [4.687, 10.348, 1.008], [1.949, 7.946, 2.193], [5.13, 7.67, 0.016], [7.01, 6.32, 1.594], [2.605, 0.675, 9.497], [7.614, 8.765, 2.482], [0.416, 1.829, 9.287], [4.202, 8.343, 6.605], [6.996, 3.147, 5.273], [0.066, 0.352, 3.798], [4.94, 2.681, 3.287], [8.867, 7.419, 10.939], [4.165, 5.395, 2.933], [3.283, 3.208, 8.93], [0.306, 2.258, 1.73], [2.883, 2.316, 0.731], [1.636, 6.132, 7.679], [4.206, 3.144, 5.996], [7.229, 9.943, 10.73], [2.064, 2.461, 3.695], [8.721, 0.437, 5.375], [1.816, 9.3, 7.764], [9.635, 8.722, 4.658], [3.264, 5.278, 0.411], [8.498, 10.25, 8.533], [8.84, 5.802, 5.923], [0.744, 7.08, 10.249], [3.926, 5.791, 5.934], [9.995, 7.77, 7.508], [0.934, 6.125, 5.007], [9.16, 10.93, 1.301], [2.53, 0.656, 6.38], [9.387, 4.426, 0.177], [3.974, 5.804, 8.813], [8.891, 2.744, 7.459], [2.89, 0.16, 3.314], [1.022, 3.958, 10.25], [5.833, 4.092, 0.19], [10.533, 9.975, 10.165], [6.591, 6.012, 4.449], [7.198, 8.957, 5.927], [0.947, 3.633, 6.396], [9.715, 5.15, 8.546], [6.48, 4.496, 7.771], [6.252, 1.578, 7.606], [8.635, 1.566, 10.137], [10.214, 8.465, 2.012], [4.909, 8.563, 3.337], [6.837, 7.28, 8.416], [9.272, 6.293, 3.003], [1.292, 10.737, 1.307]], "W": [[1.262, 1.007, 2.594], [7.099, 2.994, 7.079], [4.415, 9.235, 10.618], [8.804, 10.794, 10.508], [8.494, 7.384, 1.724], [2.185, 2.394, 10.028]], "Zn": [[5.01, 5.63, 10.405], [7.569, 4.32, 0.859], [10.073, 6.079, 10.216], [6.99, 9.124, 8.792], [5.379, 8.913, 5.176], [8.433, 6.501, 7.82], [3.023, 9.191, 3.252], [6.871, 0.167, 5.454], [8.044, 7.418, 5.069], [2.564, 6.154, 1.945], [2.513, 7.249, 5.995], [5.562, 6.776, 2.893], [5.977, 9.945, 2.365], [0.764, 7.817, 8.396], [1.333, 10.231, 5.757], [2.191, 5.747, 9.801], [0.105, 4.085, 1.144], [6.784, 2.063, 3.06]]}}, "structure_relaxed_by_dft": {"cubic_cell_side_angstrom": 10.924, "positions_angstrom": {"In": [[9.806, 3.229, 9.438], [9.069, 10.445, 3.393], [3.721, 1.474, 4.811], [0.998, 4.168, 4.182], [4.216, 3.653, 1.572], [9.209, 9.576, 6.619], [8.31, 4.629, 4.171], [10.749, 5.416, 6.727], [0.833, 10.79, 8.594], [3.771, 10.195, 7.256], [4.988, 4.44, 4.64], [0.805, 8.779, 0.544], [0.324, 7.507, 3.608], [10.261, 1.915, 5.897], [5.196, 6.542, 7.347], [2.908, 4.261, 7.197]], "O": [[7.008, 0.244, 3.32], [9.997, 3.414, 4.52], [5.031, 9.777, 8.919], [1.856, 8.654, 4.724], [10.804, 0.093, 6.759], [7.796, 3.509, 2.551], [5.01, 10.792, 5.541], [2.675, 8.914, 10.348], [0.836, 5.346, 2.453], [4.617, 10.315, 1.002], [1.993, 7.967, 2.124], [5.097, 7.621, 0.01], [6.99, 6.255, 1.604], [2.561, 0.639, 9.53], [7.604, 8.792, 2.419], [0.422, 1.824, 9.21], [4.232, 8.249, 6.543], [6.985, 3.081, 5.25], [0.152, 0.451, 3.824], [4.936, 2.663, 3.305], [8.687, 7.465, 10.822], [4.102, 5.355, 2.927], [3.27, 3.161, 8.994], [0.261, 2.345, 1.784], [2.784, 2.214, 0.854], [1.588, 6.0, 7.739], [4.253, 3.087, 6.057], [7.161, 9.969, 10.724], [2.148, 2.549, 3.65], [8.689, 0.499, 5.365], [1.828, 9.215, 7.676], [9.736, 8.8, 4.585], [3.198, 5.19, 0.404], [8.455, 10.233, 8.512], [8.817, 5.77, 5.912], [0.712, 7.056, 10.21], [3.853, 5.714, 5.921], [9.951, 7.762, 7.465], [0.949, 6.112, 5.055], [9.189, 10.839, 1.301], [2.509, 0.625, 6.339], [9.312, 4.493, 0.196], [3.959, 5.757, 8.767], [8.845, 2.737, 7.453], [2.915, 0.212, 3.27], [0.968, 3.896, 10.283], [5.758, 4.018, 0.222], [10.498, 9.942, 10.084], [6.51, 5.944, 4.485], [7.257, 8.901, 5.803], [0.962, 3.553, 6.397], [9.643, 5.134, 8.524], [6.417, 4.469, 7.744], [6.245, 1.503, 7.586], [8.605, 1.589, 10.139], [10.209, 8.232, 1.885], [4.926, 8.521, 3.279], [6.798, 7.248, 8.377], [9.119, 6.388, 3.159], [1.236, 10.733, 1.298]], "W": [[1.314, 1.09, 2.544], [7.047, 2.952, 7.064], [4.393, 9.198, 10.557], [8.77, 10.76, 10.46], [8.437, 7.395, 1.684], [2.134, 2.354, 10.062]], "Zn": [[4.956, 5.566, 10.375], [7.497, 4.31, 0.862], [9.947, 6.149, 10.153], [6.966, 9.072, 8.818], [5.423, 8.809, 5.119], [8.382, 6.49, 7.752], [3.058, 9.193, 3.202], [6.846, 0.156, 5.435], [8.182, 7.397, 4.939], [2.564, 6.165, 1.903], [2.528, 7.221, 5.927], [5.532, 6.712, 2.878], [5.964, 9.94, 2.314], [0.77, 7.758, 8.34], [1.28, 10.205, 5.617], [2.145, 5.72, 9.757], [0.033, 4.173, 1.201], [6.783, 2.075, 3.089]]}}, "run_times": ["r²SCAN response to a field in our DFT code, 4 runs (99 to 104 atoms): 32 to 35 s each on one H100."]}